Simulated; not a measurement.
{"formula": "Ba2SmMoO6", "space_group": "P-1", "property": "phonon spectrum", "method": {"name": "harmonic phonons by finite displacements in r²SCAN+U", "program": "Our DFT code for the forces and phonopy 4.13 for the interpolation, with our own scripts for the force constants and sums", "known_error": "In our tests of r²SCAN on magnetic insulators, mostly with a U, the highest optical frequency at Γ, without any longitudinal shift, was typically 1% from the measured one and at worst 35% (17 crystals), and the entropy, which lacks the spins' part, up to 22% too low (4)."}, "notes": ["The force constants are from frozen waves at 8 distinct wavevectors, on a superlattice that is at least 11 Å across.", "The LO–TO splitting is from Born charges and ε∞ found by perturbation theory in our DFT code with PBEsol+U, on the crystal as relaxed in PBEsol+U, with a U of 4.38 eV on Mo, so the longitudinal modes and the highest frequency are less sure than the rest.", "The sums over the modes are given whether or not the crystal survives to each temperature, and leave out anharmonicity, thermal expansion and the spins' part.", "The sums also lack the part of the 4f electrons that are held in the core.", "An instability between the calculated wavevectors could be missed, as could a weak one to a uniform strain.", "The Debye temperature is that of a Debye spectrum with the same mean frequency, and can lie far from the usual one, which rests on the sound waves.", "Wavevectors q are in the reciprocal axes of the conventional cell.", "Our tests of these vibrations against measurement had no crystal with a partly filled 4f shell in the core.", "The remaining notes are on the crystal's structure and ground state.", "Sm is calculated as trivalent, with its 4f electrons held in the core, so their moment and levels are left out. Its PAW file is pslibrary's, regenerated with an added f projector that was set by agreement with VASP.", "Sm's empty 4f level may really lie below the conduction band, and narrow the gap.", "The gap in r²SCAN+U may be too narrow, but a U on Mo or W can also open a gap in a crystal that is really a metal.", "r²SCAN+U can choose the wrong magnetic order, or give one to a crystal that really has none.", "A U can give moments to a compound with one d electron that really has none, as it does the metal SrVO₃, and VO₂, whose ions really pair.", "With a U, an order of the d orbitals can distort a crystal far more than it really does."], "caution": "Some of these results are doubtful; see the notes after them.", "structure": {"cell": {"a": 5.965, "b": 5.98, "c": 6.001, "alpha": 119.13, "beta": 119.23, "gamma": 91.11}, "sites": [["Ba", "2i", 0.2486, 0.7458, 0.4959], ["Sm", "1a", 0, 0, 0], ["Mo", "1e", 0.5, 0.5, 0], ["O", "2i", 0.2303, 0.698, 0.0009], ["O", "2i", 0.2744, 0.278, 0.5314], ["O", "2i", 0.3008, 0.2298, 0.9818]], "relaxed_in": "r²SCAN+U (U = 2.7 eV on Mo)", "starting_structure": "a calculated one from the Materials Project"}, "values": {"has_imaginary_modes": false, "highest_frequency_cm-1": 788, "optical_frequencies_at_gamma_cm-1": [31, 66, 96, 99, 102, 105, 106, 121, 153, 154, 161, 176, 195, 217, 232, 309, 313, 320, 322, 325, 345, 481, 488, 530, 539, 562, 788], "frequencies_at_zone_boundary_cm-1": {"q = (1/2, 0, 0)": [56, 73, 75, 80, 81, 84, 117, 139, 141, 147, 155, 165, 176, 182, 191, 204, 254, 262, 288, 313, 325, 332, 356, 400, 511, 523, 536, 540, 726, 759], "q = (1/2, 0, 1/2)": [58, 70, 71, 76, 82, 82, 103, 140, 147, 151, 153, 162, 175, 182, 183, 195, 255, 271, 282, 318, 325, 330, 362, 405, 513, 522, 535, 541, 725, 759], "q = (1/2, 1/2, 0)": [58, 67, 72, 75, 79, 97, 101, 115, 118, 125, 171, 177, 185, 198, 200, 213, 214, 257, 268, 284, 339, 354, 368, 414, 477, 482, 529, 548, 674, 777], "q = (0, 0, 1/2)": [59, 62, 70, 78, 78, 99, 103, 113, 121, 151, 156, 171, 188, 195, 199, 207, 219, 244, 270, 298, 335, 351, 359, 421, 478, 481, 521, 537, 678, 775], "q = (0, 1/2, 0)": [61, 71, 75, 79, 80, 83, 117, 135, 137, 143, 154, 168, 183, 186, 191, 201, 243, 254, 284, 289, 326, 331, 371, 408, 508, 520, 534, 541, 730, 763], "q = (1/2, 1/2, 1/2)": [62, 65, 72, 78, 82, 97, 104, 107, 117, 121, 169, 187, 188, 202, 210, 239, 256, 264, 270, 287, 341, 345, 388, 403, 472, 476, 543, 568, 694, 770], "q = (0, 1/2, 1/2)": [68, 72, 73, 76, 83, 86, 120, 132, 145, 149, 153, 168, 183, 188, 189, 207, 232, 259, 279, 299, 327, 333, 364, 404, 510, 522, 536, 539, 730, 761]}, "dispersion_cm-1": {"(ζ, 0, 0)": {"ζ = 0": [0, 0, 0, 31, 66, 98, 99, 102, 106, 114, 125, 153, 154, 176, 195, 217, 230, 246, 311, 313, 322, 324, 345, 376, 487, 514, 539, 562, 668, 788], "ζ = 1/4*": [47, 49, 74, 77, 85, 92, 105, 109, 118, 119, 131, 154, 162, 188, 205, 223, 231, 245, 301, 313, 329, 332, 344, 389, 498, 508, 542, 557, 689, 782], "ζ = 1/2": [56, 73, 75, 80, 81, 84, 117, 139, 141, 147, 155, 165, 176, 182, 191, 204, 254, 262, 288, 313, 325, 332, 356, 400, 511, 523, 536, 540, 726, 759]}, "(0, ζ, 0)": {"ζ = 0": [0, 0, 0, 31, 66, 99, 102, 102, 106, 108, 126, 154, 157, 169, 194, 214, 232, 245, 313, 315, 321, 322, 345, 380, 482, 504, 539, 562, 685, 788], "ζ = 1/4*": [47, 50, 70, 82, 88, 92, 100, 111, 117, 121, 126, 157, 167, 177, 208, 221, 232, 236, 299, 301, 326, 328, 358, 395, 491, 506, 541, 557, 701, 782], "ζ = 1/2": [61, 71, 75, 79, 80, 83, 117, 135, 137, 143, 154, 168, 183, 186, 191, 201, 243, 254, 284, 289, 326, 331, 371, 408, 508, 520, 534, 541, 730, 763]}, "(0, 0, ζ)": {"ζ = 0": [0, 0, 0, 31, 66, 96, 99, 102, 106, 107, 129, 153, 154, 164, 195, 216, 232, 246, 309, 313, 320, 322, 345, 383, 482, 529, 539, 562, 649, 788], "ζ = 1/4*": [43, 49, 79, 85, 88, 95, 99, 106, 113, 130, 139, 159, 165, 174, 191, 214, 219, 242, 285, 304, 335, 341, 349, 402, 480, 516, 527, 544, 669, 779], "ζ = 1/2": [59, 62, 70, 78, 78, 99, 103, 113, 121, 151, 156, 171, 188, 195, 199, 207, 219, 244, 270, 298, 335, 351, 359, 421, 478, 481, 521, 537, 678, 775]}}, "density_of_states": {"bin_width_cm-1": 40, "percent_of_modes": [0, 12, 12, 11, 12, 8, 5, 7, 6, 4, 2, 0, 6, 6, 1, 0, 1, 2, 1, 3]}, "mean_frequency_cm-1": 270, "mean_frequency_by_element_cm-1": {"Ba": 92, "Sm": 151, "Mo": 252, "O": 352}, "debye_temperature_of_the_mean_frequency_K": 518, "widest_gap_cm-1": 67, "branch_groups": [{"branches": 24, "range_cm-1": [0, 421], "kinetic_energy_percent": {"O": 51, "Ba": 25, "Sm": 12, "Mo": 12}}, {"branches": 4, "range_cm-1": [472, 580], "kinetic_energy_percent": {"O": 97}}, {"branches": 1, "range_cm-1": [647, 737], "kinetic_energy_percent": {"O": 94}}, {"branches": 1, "range_cm-1": [759, 788], "kinetic_energy_percent": {"O": 99}}], "zero_point_energy_meV_per_atom": 50.2, "vibrational_free_energy_meV_per_atom": {"50 K": 50, "100 K": 47, "200 K": 32, "298 K": 8, "600 K": -103, "1000 K": -308}, "vibrational_entropy_J_per_K_mol_atoms": {"50 K": 2.8, "100 K": 8.8, "200 K": 19.2, "298 K": 27.0, "600 K": 42.8, "1000 K": 55.2}, "isochoric_heat_capacity_J_per_K_mol_atoms": {"50 K": 5.6, "100 K": 11.7, "200 K": 18.1, "298 K": 21.0, "600 K": 23.7, "1000 K": 24.5}, "isochoric_specific_heat_at_298_K_J_per_g_K": 0.34, "mean_on_site_force_constant_N_per_m": {"Ba": 85, "Sm": 247, "Mo": 454, "O": 152}, "rms_displacement_along_one_axis_at_298_K_Å": null, "rms_displacement_along_one_axis_at_0_K_Å": null, "rms_displacement_by_axis_at_298_K_Å": null}, "ground_state": {"method": "r²SCAN+U", "program": "our DFT code", "energy_above_hull_meV_per_atom": 0, "magnetic_order_without_4f_moments": "antiferromagnetic"}, "notes_on_the_results": {"notes": ["No mode is imaginary at the wavevectors that were calculated. Between them the interpolation dips to 7i cm⁻¹ in a few modes, which is probably its own error.", "The optical frequencies at Γ are without the shift of the longitudinal modes, which takes none above the highest.", "The zone's boundary is listed only where a wave doubles the cell. The softest mode there has 61% of its kinetic energy on Ba, 20% on Sm and 19% on O. O moves furthest.", "The displacements are unsettled and may be far off, and the sums at 50 to 200 K are less sure than the rest, since they rest on the longest waves, which the interpolation makes too soft.", "The forces are those of its calculated antiferromagnetic order at 0 K.", "Its d or f orbitals are ordered, and how its modes split depends on which of their states the search found.", "The dispersion's lines are in the reciprocal axes of the conventional cell, and run from Γ up to the wave that doubles the primitive cell. A point with * is interpolated, which is least sure for the lowest branches, and can make a real mode imaginary. At ζ = 0 the longitudinal modes have their shift for that direction. Here the interpolation may well make the lowest modes too soft.", "The remaining notes are on the crystal's structure and ground state.", "The crystal's relaxation began in space group I4/m with 10 atoms in the primitive cell, and didn't keep that symmetry."]}, "run_times": {"this_property": ["Our DFT code, r²SCAN+U single point, 151 runs (spin-polarised): from 44 s (20 atoms, 192 k-points) to 15 min (40 atoms, 96 k-points) on 16 vCPUs, summing to 11 h.", "Our DFT code, PBEsol+U single point, 4 runs (20 atoms, spin-polarised): from 27 s (24 k-points, light settings) to 97 s (36 k-points) on 4 vCPUs, summing to 3.6 min.", "Our DFT code, PBEsol+U single point, 2 runs (20 atoms, spin-polarised): 84 s (140 k-points) and 1.8 min (192 k-points) on 16 vCPUs (Intel Xeon).", "Our DFT code, PBEsol+U search for the lowest filling of the orbitals, 2 runs (20 atoms, 8 k-points, spin-polarised, light settings): 27 s to 2.5 min each on 4 vCPUs (Intel Xeon).", "Our DFT code, PBEsol+U relaxation (20 atoms, 64 k-points, spin-polarised, 27 steps): 16 min on 16 vCPUs (Intel Xeon).", "Our DFT code, PBEsol+U single point with band energies, 2 runs (20 atoms, 140 k-points, spin-polarised): 28 s (bands at 36 k-points) and 3.3 min (bands at 243 k-points) on 16 vCPUs.", "Our DFT code, PBEsol+U DFPT permittivity and Born charges with their ground state (20 atoms, 72 k-points, 144-point k-mesh for the field's response in a reduced basis, spin-polarised): 10 min on 16 vCPUs (Intel Xeon).", "phonopy, phonon spectrum and thermal properties from given force constants (10 atoms): 5 s on 4 vCPUs (AMD EPYC).", "phonopy, phonon density of states from given force constants (10 atoms): 4 s on 4 vCPUs (AMD EPYC).", "phonopy, phonon dispersion from given force constants (10 atoms): 2 s on 4 vCPUs (AMD EPYC).", "Together these used 189 vCPU-hours."]}}